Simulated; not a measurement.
{"material": "Fm-3m Cu(100) on I4₁md NbAs(001)", "family": "joints between two conductors", "design": {"substrate": "NbAs", "film": "Cu", "fit": 1}, "method": "One abrupt interface between two stoichiometric slabs in vacuum, at 0 K, with the film strained to the substrate. Indices are on the axes of each space group's standard setting. Each crystal was relaxed beforehand in r²SCAN+rVV10 in VASP. The learned potential PET-MAD ranked its faces and endings, and with D3 chose the arrangement, and but for magnetic metals and some other magnets set the film's thinning and inner displacements and each slab's far face, which DFT holds as they are. On earlier builds of our DFT code (PAW, 480 eV, dipole correction), r²SCAN+rVV10 first relaxed up to 6 Å on each side of the interface, and the same atoms of each slab alone, for up to three pairs of endings. The reported pair is the one that then had the highest work of separation less the cost of its two cuts, which is the potential's less what the bare slabs gain in DFT. The (001) of NbAs is cut with its metal outermost. Wherever its bare slab's outer plane isn't yet wholly of As, the method starts that slab again with its outer bilayer slid and turned over, so that each Nb lies over an atom of As in the next bilayer, and each As over one of Nb. The film is then joined to the substrate again. PET-MAD, with D3, tries 48 placings of the two relaxed slabs as rigid bodies, and r²SCAN+rVV10 relaxes the best. That cell ends 0.52 J/m² below the first, so it's reported, and its positions from the learned potential are that placing's. In the reported joined cell, NbAs's outer plane is wholly of As. The other bare slab is the search's own, and may not be its lowest.", "check_against_measurements": {"summary": "The works were compared with published values for 30 pairs. The 6 pairs of solid elements, whose values rest on estimated surface energies, were 0.27 J/m² off (root mean square), but the 24 of a metal on a carbide, nitride or boride, mostly measured as liquid drops and then raised by 28% (the median by which the solid metals' calculated surface energies exceed their liquids' measured surface tensions), were 1.3 J/m² too high on average, and their differences hardly beat predicting none (1.15 against 1.26 J/m²). The work functions of 41 faces, nearly all of elements, were 0.31 eV off, and 0.11 eV too low on average. Works between other compounds, and the distance, are unchecked. About a fifth of the library was added after this comparison: most of its magnets, ordered alloys and semimetals, every crystal of over 24 atoms, and those with Pr, Nd or a noble gas.", "properties": {"work of separation": {"bar": "missed, with an error in a change of 1.18 J/m², against a bar of 0.45 and 1.44 for predicting no change", "least_change_taken_as_resolved": "1.45 J/m²"}, "contact potential": {"bar": "missed, with an error in a change of 0.41 eV, against a bar of 0.30 and 0.82 for predicting no change", "least_change_taken_as_resolved": "0.45 eV"}}}, "warnings": ["Nothing tests how far the two crystals would react in time, or whether this interface could be grown. Other faces, endings or oxygen contents can give very different values."], "caution": "Some of these results are doubtful; see the notes after them.", "substrate": {"formula": "NbAs", "space_group": "I4_1md", "lattice_lengths_A": [3.454, 3.454, 11.718], "face": "(001)", "cells_in_the_ending": 1, "outer_planes_before_relaxing": "Nb, As at 1.0 Å, Nb at 2.9 Å", "on_the_relaxed_bare_face": "each element's outermost atom lies at a depth of 0.0 Å for As and 1.0 Å for Nb", "bare_work_function_eV": 4.47}, "film": {"formula": "Cu", "space_group": "Fm-3m", "lattice_lengths_A": [3.569, 3.569, 3.569], "face": "(100)", "cells_in_the_ending": 1, "outer_planes_before_relaxing": "Cu, Cu at 1.8 Å", "note": "The lattice lengths are the unstrained crystal's, and the bare levels the strained film's.", "bare_work_function_eV": 4.68}, "fit": "2 cells of Cu(100) on 1 of NbAs(001), with [010] along [010], in 11.9 Å² and 22 atoms; the film is strained by −3.2% and −3.2% in the plane and +3.9% along its normal", "values": {"work_of_separation_J_per_m2": 2.51, "shortest_distance_across_A": 2.47, "contact_potential_eV": 0.21}, "standard_errors": {}, "definitions": {"work_of_separation_J_per_m2": "The energy to part the interface into two relaxed slabs, with the film still strained.", "shortest_distance_across_A": "The shortest distance between an atom of the substrate and one of the film.", "contact_potential_eV": "The film's work function less the substrate's, on the bare faces that join."}, "search": ["the learned potential PET-MAD, with D3's dispersion, relaxed 32 placings, and has a work of separation of 4.36 J/m² for the first joined cell, against its own bare slabs", "NbAs ends, before relaxing and in one cell of its face, in Nb, As at 1.0 Å, Nb at 2.9 Å"], "other_endings": [], "bonding": "shortest distance across 2.47 Å (Cu–As, the film's atom first); contacts within 1.17 times their covalent radii and 0.7 Å of both atoms' shortest: Cu–As 33.5 per nm² at 2.47–2.48 Å", "structure": {"cell_A": [[3.454, 0.0, 0.0], [0.0, 3.454, 0.0], [0.0, 0.0, 35.84]], "symbols": "As Nb As Nb As Nb As Nb Cu Cu Cu Cu Cu Cu Cu Cu Cu Cu Cu Cu Cu Cu", "substrate_atoms": 8, "positions_from_the_learned_potential_A": [[1.72, 1.72, 6.76], [0.0, 3.45, 7.69], [0.0, 1.72, 9.69], [1.73, 3.45, 10.66], [0.0, 3.45, 12.59], [1.73, 1.72, 13.55], [1.73, 1.72, 16.35], [0.0, 3.45, 15.35], [0.0, 1.72, 29.08], [0.0, 3.45, 27.28], [0.0, 1.72, 25.44], [0.0, 3.45, 23.61], [0.0, 1.72, 21.77], [0.0, 3.45, 19.91], [0.0, 1.72, 18.1], [1.73, 3.45, 29.08], [1.73, 1.72, 27.28], [1.73, 3.45, 25.44], [1.73, 1.72, 23.61], [1.73, 3.45, 21.77], [1.73, 1.72, 19.91], [1.73, 3.45, 18.1]], "relaxed_positions_A": [[1.72, 1.72, 6.76], [0.0, 3.45, 7.69], [0.0, 1.72, 9.69], [1.73, 3.45, 10.66], [0.0, 3.45, 12.6], [1.73, 1.72, 13.53], [1.73, 1.72, 16.3], [0.0, 3.45, 15.37], [0.0, 1.72, 29.1], [-0.0, 3.45, 27.31], [0.0, 1.72, 25.47], [0.0, 3.45, 23.64], [0.0, 1.72, 21.79], [0.0, 3.45, 19.93], [0.0, 1.72, 18.07], [1.73, 3.45, 29.1], [1.73, 1.72, 27.31], [1.73, 3.45, 25.47], [1.73, 1.72, 23.64], [1.73, 3.45, 21.79], [1.73, 1.72, 19.96], [1.73, 3.45, 18.08]], "largest_force_eV_per_A": 0.005}, "notes_on_the_results": {"warnings": ["The joined cell has rearranged, moving an atom of Nb in NbAs by 2.1 Å, and another search could end elsewhere.", "Alone, the slab of NbAs has rearranged, moving an atom of Nb by 2.1 Å, much as in the joined cell. Its bare levels are that slab's, and the work is measured against it.", "The new slab is one more start, and not a search of the face's reconstructions, and the second joined cell is one more placing. A lower joined cell would have a higher work, and could have another line-up and dipole. The comparison with measurements had each search's own bare slabs and joined cell, so it doesn't test a work that is found this way."]}, "run_times": ["structure search with the learned potential PET-MAD and D3 (22 atoms): 70 s on 16 vCPUs (AMD EPYC).", "r²SCAN+rVV10 relaxation of a slab in our DFT code, 3 runs (8 to 22 atoms): 24 to 320 s each on 16 vCPUs (AMD EPYC, Intel Xeon).", "r²SCAN+rVV10 single point of a slab in our DFT code, 3 runs (8 to 22 atoms): 11 to 50 s each on 16 vCPUs (AMD EPYC).", "r²SCAN+rVV10 single point of a slab in our DFT code, 5 runs (8 to 22 atoms): 14 to 113 s each on 8 vCPUs (AMD EPYC, Intel Xeon).", "r²SCAN+rVV10 relaxation of a slab in our DFT code, 2 runs (8 to 22 atoms): 26 to 161 s each on 8 vCPUs (AMD EPYC, Intel Xeon).", "search of a film's placings with the learned potential PET-MAD and D3 (22 atoms): 39 s on 16 vCPUs (Intel Xeon)."]}